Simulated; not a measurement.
{"formula": "Fe5Co3", "space_group": "R-3m", "property": "electric field gradients and quadrupole couplings", "method": {"name": "r²SCAN", "program": "dft", "known_error": "In our tests on 74 crystals, none a known magnet or with a U, 83 quadrupole couplings lay typically 10% from the measured ones, but small ones can be far off, and in four salts with nearly degenerate d orbitals Fe's Mössbauer splittings were mostly 1.6 to 3 times too large."}, "notes": ["The gradients are for atoms at rest. Vzz is the tensor's principal value of largest size. A coupling is the size of eQVzz/h, for the isotope's tabulated quadrupole moment Q (Stone, IAEA, INDC(NDS)-0833, 2021). A site's number counts its element's sites in the structure's order.", "The gradients are those of the magnetic state, whose order, uneven filling of the orbitals or slight distortion can give a site a gradient or an asymmetry that the structure's symmetry forbids. Where it makes a site's atoms differ, the largest is given. An NQR line leaves out the hyperfine field of that order, which would split it.", "The remaining notes are on the crystal's structure and ground state.", "r²SCAN puts the magnetic metals Cr, Fe and Co too low in energy beside many of their compounds, so one that has been made can seem unstable, most of all where that element is among its competing phases.", "r²SCAN can give a metal moments that are too large, or that the real one lacks, and can choose the wrong order."], "caution": "Some of these results are doubtful; see the notes after them.", "values": {"sites": {"Fe1": {"Vzz_1e21_V_per_m2": 0.36, "asymmetry": 0.0}, "Fe2": {"Vzz_1e21_V_per_m2": -1.06, "asymmetry": 0.0}, "Fe3": {"Vzz_1e21_V_per_m2": 1.07, "asymmetry": 0.0}, "Co1": {"Vzz_1e21_V_per_m2": 0.06, "asymmetry": 0.0, "Vzz_axis": "along c (towards a neighbouring Fe)", "isotope": "59Co", "quadrupole_coupling_size_MHz": 0.602, "highest_NQR_line_MHz": 0.129}, "Co2": {"Vzz_1e21_V_per_m2": 0.18, "asymmetry": 0.0, "Vzz_axis": "along c (towards a neighbouring Fe)", "isotope": "59Co", "quadrupole_coupling_size_MHz": 1.79, "highest_NQR_line_MHz": 0.384}}}, "structure": {"cell": {"a": 4.008, "c": 19.665}, "sites": [["Fe", "3a", 0, 0, 0], ["Fe", "6c", 0, 0, 0.1252], ["Fe", "6c", 0, 0, 0.3753], ["Co", "3b", 0, 0, 0.5], ["Co", "6c", 0, 0, 0.2495]], "relaxed_in": "r²SCAN", "starting_structure": "a calculated one from the Alexandria database"}, "ground_state": {"method": "r²SCAN", "program": "dft", "energy_above_hull_meV_per_atom": 2, "magnetic_order": "ferromagnetic"}, "notes_on_the_results": {"notes": ["By Löwdin's projections, Co1's d orbitals hold 7.79 electrons, and dxy + dx²−y² − (dxz + dyz)/2 − dz² is 0.00, with z along the axis of Vzz; Co2's d orbitals hold 7.78 electrons, and dxy + dx²−y² − (dxz + dyz)/2 − dz² is +0.01, with z along the axis of Vzz. These counts move charge from anions to cations, so they compare only between sites with like neighbours, and to about 0.03 electron. A positive imbalance makes Vzz more positive, but uneven p orbitals, which aren't counted, often outweigh it.", "At Fe1, Fe2 and Fe3, a coarser mesh of k-points may change the gradient by up to a quarter, or by 0.04 × 10²¹ V/m² where it is small."]}, "run_times": {"this_property": ["r²SCAN single point with electric field gradients, 2 runs (8 atoms, spin-polarised): 36 s (2,048 k-points) and 65 s (4,000 k-points) on 16 vCPUs (AMD EPYC).", "r²SCAN single point (8 atoms, 864 k-points, spin-polarised): 83 s on 4 vCPUs (AMD EPYC).", "Together these used 32 vCPU-minutes."]}}